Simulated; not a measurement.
{"formula": "GdAlO3", "space_group": "Pnma", "property": "the elastic constants, and the bulk, shear and Young's moduli", "method": {"name": "small strains, starting from the crystal as relaxed in rev-vdW-DF2", "program": "VASP 6.6.1", "run_in": "rev-vdW-DF2", "as_run": ["VASP strained the relaxed crystal, in rev-vdW-DF2."], "in_general": "The cell is strained slightly along each independent direction, its atoms are relaxed, and the elastic constants are read from the stresses, in the ground state's own method and magnetic order. The moduli are Hill's means for a dense polycrystal at 0 K. They say how a perfect crystal gives at first, and nothing of when it yields or breaks. Our DFT code, VASP or ABINIT gives the forces and stresses, and our own scripts fit the constants to them. Outside our DFT code they also relax the atoms, and they correct VASP's stress for its cutoff."}, "notes": ["VASP strained the relaxed crystal, in rev-vdW-DF2."], "values": {"bulk_modulus_in_GPa": 192, "shear_modulus_in_GPa": 114, "Young's_modulus_in_GPa": 286}, "structure": {"cell": {"a": 5.333, "b": 7.468, "c": 5.26}, "sites": [["Gd", "4c", 0.0419, 0.25, 0.4905], ["Al", "4a", 0, 0, 0], ["O", "4c", 0.4837, 0.25, 0.5764], ["O", "8d", 0.2129, 0.5406, 0.7131]], "relaxed_in": "rev-vdW-DF2", "starting_structure": "a measured one from the Crystallography Open Database"}, "notes_on_the_results": {"notes": ["Elastic constants in GPa (atoms relaxed under strains of about 1%, x along a and y in the plane of a and b): C₁₁ = 287, C₁₂ = 119, C₁₃ = 118, C₂₂ = 327, C₂₃ = 143, C₃₃ = 367, C₄₄ = 136, C₅₅ = 96.7, C₆₆ = 150.", "A polycrystal, by Hill's mean: bulk modulus 192 GPa, shear modulus 114 GPa, Young's modulus 286 GPa, Poisson's ratio 0.25."]}, "run_times": {"this_calculation": ["The learned potential PET-OMat, finite-difference Hessian to precondition DFT's relaxation, 7 runs (20 atoms): 11 to 12 s each on 4 vCPUs (AMD EPYC), summing to 83 s.", "VASP, rev-vdW-DF2 relaxation in a fixed cell for the elastic constants, 7 runs (20 atoms, 96 k-points, spin-polarised): from 6.1 min (2 steps) to 15 min (3 steps) on 32 vCPUs, summing to 58 min.", "Together these used 31 vCPU-hours."]}}